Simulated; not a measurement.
{"formula": "HfZrTi", "space_group": "P-6m2", "property": "relaxed structure and formation energy", "method": {"name": "r²SCAN", "program": "dft", "known_error": "On alloys and other crystals with few anions or none in our tests, it missed measured formation enthalpies by 0.05 eV per atom and volumes by 1.5% on average. Its competing phases and elements may have used any of our builds. Put on one zero, their energies agreed within 0.13 meV per atom in nine of ten, but about one magnetic run in fifty ended in another state."}, "notes": ["A learned potential took the relaxation's first steps, and DFT finished it. No distortion of lower symmetry was looked for, except any that an order of spins or orbitals brings, so the crystal may be unstable against one.", "The values with spin–orbit coupling rest on a further run, with no atom moved and the spins started along c. All the others leave it out.", "The hull is built from a list of measured and predicted phases of these elements, in the same method. Most of those were relaxed by a learned potential and then loosely by DFT, which in a few left the potential's cell as it was.", "In our tests the cohesive energies of 22 transition metals missed by 0.4 eV per atom on average, and a compound carries its elements' errors in proportion.", "The states at the Fermi level are averaged over about 0.1 eV.", "The formation energy is relative to hcp Hf, ω-Zr (lower in r²SCAN than its usual form) and ω-Ti (lower in r²SCAN than its usual form)."], "caution": "Some of these results are doubtful; see the notes after them.", "values": {"formation_energy_eV_per_atom": 0.023, "energy_above_hull_meV_per_atom": 47, "cohesive_energy_eV_per_atom": 5.56, "band_gap_eV": 0.0, "states_at_fermi_level_per_eV_per_atom": 0.86, "unenhanced_sommerfeld_coefficient_mJ_per_K2_per_mol_of_atoms": 2.02, "density_g_per_cm3": 8.42, "volume_Å3_per_atom": 20.88, "magnetic_order": "ferromagnetic", "kind_of_order_is_decided_in_this_method": false, "net_moment_μB_per_formula_unit": 0.15, "formation_energy_with_spin_orbit_eV_per_atom": 0.02, "band_gap_with_spin_orbit_eV": 0.0, "states_at_fermi_level_with_spin_orbit_per_eV_per_atom": 0.84, "dimensions_of_bonding": 3, "is_polar": false, "nearest_neighbours_Å": {"Zr–Ti": 2.81, "Hf–Hf": 3.06}, "neighbours": {"Hf": "2 Hf at 3.06 Å, 6 Zr at 3.20 Å and 6 Ti at 3.20 Å", "Zr": "3 Ti at 2.81 Å, 2 Zr at 3.06 Å and 6 Hf at 3.20 Å", "Ti": "3 Zr at 2.81 Å, 2 Ti at 3.06 Å and 6 Hf at 3.20 Å"}, "lowest_mixture_of_other_formulas": [{"formula": "HfTi2", "space_group": "P6/mmm", "share_of_atoms": 0.5, "formation_energy_eV_per_atom": -0.017, "structure_is_from": "OQMD"}, {"formula": "HfZr2", "space_group": "P6/mmm", "share_of_atoms": 0.5, "formation_energy_eV_per_atom": -0.03, "structure_is_from": "OQMD"}], "energy_above_that_mixture_meV_per_atom": 47}, "structure": {"cell": {"a": 4.864, "c": 3.057}, "sites": [["Hf", "1a", 0, 0, 0], ["Zr", "1d", "1/3", "2/3", 0.5], ["Ti", "1f", "2/3", "1/3", 0.5]], "relaxed_in": "r²SCAN", "before_relaxation": {"source": "a calculated one from the Open Quantum Materials Database", "space_group": "P-6m2", "cell": {"a": 4.848, "c": 3.067}, "sites": [["Hf", "1a", 0, 0, 0], ["Zr", "1d", "1/3", "2/3", 0.5], ["Ti", "1f", "2/3", "1/3", 0.5]]}}, "notes_on_the_results": {"notes": ["Another structure of this formula, one from OQMD in space group P6_3/mmc, lies 31 meV per atom below the crystal. That structure has a formation energy of −0.008 eV per atom and 20.8 Å³ per atom, and is listed with 6 atoms in its primitive cell. On its own mesh of k-points, that structure's gap is zero in r²SCAN.", "The magnetic order is undecided, since the lowest states are too close to rank with confidence. DFT often gives a metal weak moments that the real one lacks, so this one's may not be real."]}, "run_times": {"relaxation_and_ground_state": ["The learned potential PET-MAD, first guess at the structure, which DFT may not use (3 atoms): 12 s on 4 vCPUs (AMD EPYC).", "r²SCAN single point, 7 runs: from 6 s (3 atoms, 588 k-points, light settings) to 44 s (6 atoms, 384 k-points, spin-polarised, light settings) on 4 vCPUs (Intel Xeon), summing to 2.6 min.", "r²SCAN relaxation (3 atoms, 768 k-points, spin-polarised, 4 steps): 32 s on 4 vCPUs (Intel Xeon).", "r²SCAN relaxation, 2 runs (3 atoms, 4,312 k-points): 21 s (spin-polarised, 4 steps) and 21 s (5 steps) on 16 vCPUs.", "r²SCAN single point with band energies (3 atoms, 4,312 k-points, bands at 282 k-points, spin-polarised): 84 s on 4 vCPUs (Intel Xeon).", "r²SCAN single point with density of states (3 atoms, 2,736 k-points, spin-polarised): 76 s on 4 vCPUs (Intel Xeon).", "r²SCAN+SOC single point with density of states (3 atoms, 2,736 k-points): 58 s on 16 vCPUs (Intel Xeon).", "Together these used 51 vCPU-minutes."]}}